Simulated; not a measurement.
{"formula": "In2S3", "space_group": "P6_1", "property": "spin–orbit splittings at the band edges", "method": {"name": "r²SCAN with spin–orbit coupling", "program": "dft", "known_error": "In our tests on 11 semiconductors with no atom heavier than tellurium, r²SCAN's split-off energies were typically 5% under the measured ones (in Carrier and Wei, arXiv:cond-mat/0403409), while its gaps are usually too narrow, and its spin splittings have had only one test against measurement (Sakano et al., arXiv:1205.3005)."}, "notes": ["The bands, and so the gap, were made self-consistent with spin–orbit coupling, with no atom moved.", "The remaining notes are on the crystal's structure and ground state.", "The gap in r²SCAN+rVV10 is typically 20 to 30% too narrow, by our tests."], "structure": {"cell": {"a": 6.93, "c": 18.528}, "sites": [["In", "6a", -0.0058, 0.2975, 0], ["In", "6a", 0.0231, 0.3545, 0.3597], ["S", "6a", 0.0305, 0.3504, 0.4952], ["S", "6a", 0.0408, 0.3607, 0.1455], ["S", "6a", 0.0716, 0.7306, 0.3558]], "relaxed_in": "r²SCAN+rVV10", "starting_structure": "a guess, made by putting other elements into another crystal's structure, and relaxing or resizing it with learned potentials"}, "values": {"r²SCAN_gap_without_the_coupling_eV": 2.17, "r²SCAN_gap_with_the_coupling_eV": 2.17, "valence_top_at": "Γ", "conduction_bottom_at": "Γ", "valence_spin_splitting_meV": 7, "valence_spin_splitting_coefficient_α_eV_Å": 0.08, "conduction_spin_splitting_meV": 0, "conduction_spin_splitting_coefficient_α_eV_Å": "under 0.05"}, "measured": ["Measured on In2S3 (beta, tetragonal, I41/amd): band gap 2.0 eV (single crystal, optical absorption).", "Measured on In2S3 (β, I41/amd): band gap 2.1 eV (indirect)."], "ground_state": {"method": "r²SCAN+rVV10", "program": "dft", "energy_above_hull_meV_per_atom": 42, "magnetic_order": "none"}, "notes_on_the_results": {"notes": ["Without the coupling, neither edge is a threefold level that lies clear of the other bands, so no split-off energy is given.", "Spins at the valence edge: the band's two branches lie 6.5 meV apart. The edge lies 0.044 Å⁻¹ from Γ, where time reversal makes them meet, and under 1 meV higher than the band there. Near Γ they part by 2αk, with a linear coefficient α of 0.08 eV Å across [0 0 1] and next to nothing along it. The spins mix Rashba's pattern with a radial one. Their component along any one axis makes up at most 48% of their squared length, with each direction of k weighted by its splitting squared. Rashba's pattern makes up 44% of the spins' squared length, with the same weights.", "Spins at the conduction edge: the band's two branches lie within 1 meV of each other. Near Γ they have no splitting that is linear in k, or one with a coefficient under 0.05 eV Å. The fit gives about 0.007, which is too small to be resolved here.", "The remaining notes are on the crystal's structure and ground state.", "The crystal lies 42 meV per atom above another structure of this formula, a measured one (COD 4000813) in space group I4_1/amd."]}, "run_times": {"this_property": ["r²SCAN single point (30 atoms, 32 k-points): 32 s on 4 vCPUs (AMD EPYC).", "r²SCAN single point (30 atoms, 54 k-points): 17 s on 16 vCPUs (AMD EPYC).", "r²SCAN single point with band energies, 2 runs (30 atoms, 32 k-points): 16 s (bands at 3 k-points) and 33 s (bands at 30 k-points) on 16 vCPUs (AMD EPYC).", "r²SCAN+SOC single point with band energies (30 atoms, 32 k-points, with a search for the band edges over many further k-points): 2.5 min on 16 vCPUs (AMD EPYC).", "Together these used 60 vCPU-minutes."]}}